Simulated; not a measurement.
{"stack_from_the_bottom_up": "Cu(111) | 6 atomic planes of Ta-terminated Ta2N(0001) | Cu(111)", "subject": "The electrical resistance and the adhesion of a thin crystalline layer between two conductors, as at the floor of a via in a chip's wiring.", "series": ["Conductors on both sides of 6 atomic planes of Ta-terminated Ta2N(0001) (what changes is the conductor, and with it the match of the lattices)", "Liners between two crystals of Cu(111) (what changes is the liner, which is one sheet, a film of about 1 nm, or a few such films)"], "method": {"structure": "Plane-wave PAW r²SCAN in our DFT code, at 0 K, with a smooth cutoff centred on 510 eV and no spin–orbit coupling. The slab has 184 atoms and 73 Å², with vacuum beyond it and a dipole correction. Its crystals share one plane lattice, at which each bulk was relaxed along the normal. Each lead's outer planes keep that bulk's spacing, and the upper ones move as one block. The rest was relaxed with 12 k-points in the plane and 0.2 eV of Gaussian smearing, without spin.", "search": "The learned potentials PET-MAD-XS and PET-MAD proposed forms, in 360 relaxations and short anneals. Those varied each crystal's translation and twin, and the number of each lead's atoms at its face (by whole formula units), which come from or go to its bulk. 2 of 2 independent searches ended within 0.01 J/m² of PET-MAD's lowest. r²SCAN relaxed 6 forms, and the lowest that kept both leads' crystals whole is given, whose start PET-MAD had put 0.01 J/m² over its own. The faces, their terminations and orientation, and the repeat were chosen, and not searched. The interfaces were kept sharp, so mixing and reaction weren't tried.", "resistance": "Landauer transmission at zero bias between two semi-infinite perfect crystals, from plane-wave PAW DFT in our DFT code, in r²SCAN, PBEsol and LAK (the meta-GGA of Lebeda, Aschebrock and Kümmel), all on one structure. The junction's potential comes from a slab of 314 atoms, with about 15 Å or more of each crystal, k-points that span 38 Å or more, a Gaussian smearing of 0.1 eV and no search for lower electronic states. Each crystal's potential comes from a bulk run of its own. The plane waves fade out smoothly around 510 eV in r²SCAN, 480 eV in PBEsol and 570 eV in LAK. The conductance per area, G, is averaged over the electrons' energies at 300 K, with the atoms at rest, and is summed over 74 inequivalent k-points in r²SCAN, on a fixed mesh of 12×12. With G₁ and G₂ the perfect crystals' ballistic conductances, the specific resistance is 1/G − (1/G₁ + 1/G₂)/2, a formula that takes the arriving electrons' directions to be randomised. 1 fΩ m² is 10⁻¹⁵ Ω m².", "adhesion": "The work of adhesion parts two materials. A bare lead is left with a perfect, pure face, for which any atoms come from or go to its bulk, and a film stays on its other side. The stack has the same layers from both ends, so only its upper side was parted. Each half keeps the stack's plane lattice, and was shaken and relaxed by r²SCAN, with no search for reconstructions. The energies are single points with 28 k-points and 0.15 eV of smearing, extrapolated to none, each with a search for lower electronic states, which tries other magnetic orders in r²SCAN only. PBEsol and RPBE use r²SCAN's structures, scaled evenly to their own mean volume of the two leads."}, "checks_and_errors": {"resistance": "This method missed its lab check. On sharp joins of 27 pairs of elemental metals, the main method differed from the resistances measured in cold, mostly sputtered multilayers by a factor of 1.8 on average, with 16 too high, and several off by over threefold. A magnet counted by a quarter of the sum of its two spins' resistances. Without the 4 pairs that mix most in those samples the mean factor was 1.6. Where two pairs' measurements differ by over 75%, it ordered them rightly 83% of the time. Through a layer of h-BN it was many orders of magnitude under the one measurement, whose transferred sheet may not have been in clean contact. We found no usable measurement for a conducting liner, a residue or a compound's join. As a second code, SIESTA with TBtrans repeated 88 of our smaller junctions in PBEsol, on the same structures and by the same formula. Of those, 53 had a liner or residue, and 81 were drawn at random. It gave no result on 2 more. It hadn't finished 2 more. Our DFT code's whole resistance differed from SIESTA's by a median 1.9%, and by at most 17%.", "adhesion": "Works of adhesion missed our lab check, on 12 similar pairs, nearly all with Cu. Clean cells at 0 K differed from the measurements, most of which were made hot, by 99% of their size on average (10 too high).", "our_tests_of_these_stacks": "In 12 stacks, longer leads with refined k-points moved the resistance by under 4%, but by 9% through graphene. In eight, denser k-points moved the work by under 1%. Relaxing 4 Å more of each lead moved the work by up to 3%, and the resistance by up to 4% in six joins and by 5, 9 and 21% through three crystalline films. In 11 such stacks drawn at random, a search of twice the effort from another seed found a form over 0.01 J/m² lower once, by 0.08 J/m². The match matters more: Mo(001) | TiN(001) | Mo(001) had about three times the resistance and twice the adhesion with Mo[100] along TiN[110], atom for atom, as with their cube axes aligned, at 8:9 cells.", "limits": "The film has no vacancies or grain boundaries, and its atoms are at rest, so it lacks a real film's own resistivity, and its resistance needn't rise with its thickness. A real liner is often amorphous, off its formula or oxidised. A small repeat has no widely spaced misfit dislocations, and fixes the crystals' orientation and strain."}, "layers_in_r²SCAN": {"lower Cu": {"crystal": "fcc", "surface_cells": 13, "principal_strains_in_the_plane_percent": [0.4, 0.4], "strain_along_the_normal_percent": -0.3}, "Ta2N": {"crystal": "anti-CdI2 type", "surface_cells": 9, "principal_strains_in_the_plane_percent": [-0.8, -0.8], "height_from_its_lowest_atom_to_its_highest_A": 7.67, "mean_and_largest_distance_of_an_atom_from_its_crystal's_site_A": [0.03, 0.09], "least_angle_between_its_closest_rows_of_metal_atoms_and_those_of_the_crystal_below_deg": 14}, "upper Cu": {"crystal": "fcc", "surface_cells": 13, "principal_strains_in_the_plane_percent": [0.4, 0.4], "strain_along_the_normal_percent": -0.3, "least_angle_between_its_closest_rows_of_metal_atoms_and_those_of_the_crystal_below_deg": 14, "orientation": "the lower lead's"}, "atoms_added_to_the_lower_and_the_upper_lead's_perfect_face": [0, 0]}, "resistance": {"by_method": {"r²SCAN": {"specific_resistance_fOhm_m2": 1.85, "conductance_per_fOhm_m2": 0.3633, "perfect_crystal's_ballistic_conductance_per_fOhm_m2": 1.11, "percent_of_channels_reflected": 67.4, "change_in_the_resistance_on_every_other_k_point_percent": -3.3}, "PBEsol": {"specific_resistance_fOhm_m2": 1.7, "conductance_per_fOhm_m2": 0.385, "perfect_crystal's_ballistic_conductance_per_fOhm_m2": 1.11, "percent_of_channels_reflected": 65.4, "change_in_the_resistance_on_every_other_k_point_percent": -2.1}, "LAK": {"specific_resistance_fOhm_m2": 1.87, "conductance_per_fOhm_m2": 0.3615, "perfect_crystal's_ballistic_conductance_per_fOhm_m2": 1.12, "percent_of_channels_reflected": 67.6, "change_in_the_resistance_on_every_other_k_point_percent": -4.6}}, "range_across_methods_as_percent_of_their_mean": 9.4, "what_it_adds_to_a_via_of_10_by_10_nm_in_r²SCAN_ohm": 18.5}, "adhesion": {"Ta2N | upper Cu": {"work_of_adhesion_J_m2": {"r²SCAN": 3.95, "PBEsol": 4.19, "RPBE": 3.22}, "work_functions_of_the_parted_faces_in_r²SCAN_eV": {"lower half": 4.94, "upper half": 4.83}}}, "bonds_and_charges_in_r²SCAN": {"lower Cu | Ta2N": {"spacing_of_the_two_first_layers_A": 2.22, "their_ranges_of_heights_A": [0.43, 0.13], "pairs_of_the_two_materials": {"Cu-N": {"shortest_A": 3.49}, "Cu-Ta": {"shortest_A": 2.48, "within_3.32_A": {"per_nm2": 51.0, "mean_A": 2.84}}}, "atoms_at_the_interface": {"lower Cu": {"Cu": {"atoms": 13, "mean_bader_charge_e": -0.23}}, "Ta2N": {"Ta": {"atoms": 9, "mean_bader_charge_e": 1.23}}}}, "Ta2N | upper Cu": {"spacing_of_the_two_first_layers_A": 2.22, "their_ranges_of_heights_A": [0.13, 0.43], "pairs_of_the_two_materials": {"N-Cu": {"shortest_A": 3.49}, "Ta-Cu": {"shortest_A": 2.48, "within_3.32_A": {"per_nm2": 51.0, "mean_A": 2.84}}}, "atoms_at_the_interface": {"Ta2N": {"Ta": {"atoms": 9, "mean_bader_charge_e": 1.23}}, "upper Cu": {"Cu": {"atoms": 13, "mean_bader_charge_e": -0.23}}}}, "the leads' deeper relaxed planes": {"lower Cu": {"Cu": {"atoms": 26, "mean_bader_charge_e": 0.0}}, "upper Cu": {"Cu": {"atoms": 26, "mean_bader_charge_e": 0.0}}}, "net_bader_charge_e_per_nm2": {"lower Cu": -4.2, "Ta2N": 8.4, "upper Cu": -4.2}}, "structure": {"about": "The relaxed slab. Its first 26 atoms and its next 26 are perfect crystal, which the lower and the upper lead continue.", "cell_A": [[9.1515, 0.0, 0.0], [-4.5757, 7.9254, 0.0], [0.0, 0.0, 42.0]], "atoms_A": [["Cu", 2.023, 2.79, 8.559], ["Cu", 1.319, 5.228, 8.559], ["Cu", 0.615, 7.667, 8.559], ["Cu", 4.487, 2.18, 8.559], ["Cu", 3.783, 4.619, 8.559], ["Cu", 3.079, 7.057, 8.559], ["Cu", 6.95, 1.571, 8.559], ["Cu", 6.246, 4.009, 8.559], ["Cu", -3.609, 6.448, 8.559], ["Cu", 0.263, 0.961, 8.559], ["Cu", -0.441, 3.399, 8.559], ["Cu", -1.145, 5.838, 8.559], ["Cu", 2.727, 0.351, 8.559], ["Cu", 0.967, 3.806, 6.5], ["Cu", 0.263, 6.244, 6.5], ["Cu", 4.135, 0.758, 6.5], ["Cu", 3.431, 3.196, 6.5], ["Cu", 2.727, 5.635, 6.5], ["Cu", 6.598, 0.148, 6.5], ["Cu", 5.895, 2.587, 6.5], ["Cu", 5.191, 5.025, 6.5], ["Cu", 4.487, 7.464, 6.5], ["Cu", -0.793, 1.977, 6.5], ["Cu", -1.497, 4.416, 6.5], ["Cu", -2.201, 6.854, 6.5], ["Cu", 1.671, 1.367, 6.5], ["Cu", 3.89, 5.074, 32.902], ["Cu", 3.186, 7.513, 32.902], ["Cu", 7.058, 2.026, 32.902], ["Cu", 6.354, 4.465, 32.902], ["Cu", -3.501, 6.903, 32.902], ["Cu", 0.37, 1.416, 32.902], ["Cu", -0.334, 3.855, 32.902], ["Cu", -1.038, 6.293, 32.902], ["Cu", 2.834, 0.807, 32.902], ["Cu", 2.13, 3.245, 32.902], ["Cu", 1.426, 5.684, 32.902], ["Cu", 5.298, 0.197, 32.902], ["Cu", 4.594, 2.636, 32.902], ["Cu", 4.946, 4.058, 34.96], ["Cu", 4.242, 6.497, 34.96], ["Cu", 8.114, 1.01, 34.96], ["Cu", -1.742, 3.448, 34.96], ["Cu", -2.446, 5.887, 34.96], ["Cu", 1.426, 0.4, 34.96], ["Cu", 0.722, 2.839, 34.96], ["Cu", 0.018, 5.277, 34.96], ["Cu", -0.686, 7.716, 34.96], ["Cu", 3.186, 2.229, 34.96], ["Cu", 2.482, 4.668, 34.96], ["Cu", 1.778, 7.106, 34.96], ["Cu", 5.65, 1.62, 34.96], ["Ta", 2.018, 2.783, 16.897], ["Ta", -1.051, 2.745, 16.987], ["Ta", 5.1, 2.792, 16.992], ["Ta", 3.517, 5.455, 16.982], ["Ta", 0.464, 5.447, 16.989], ["Ta", -2.556, 5.424, 17.029], ["Ta", 0.486, 0.103, 16.996], ["Ta", 6.589, 0.137, 17.029], ["Ta", 3.582, 0.141, 16.981], ["N", 3.533, 1.912, 18.259], ["N", 0.51, 1.904, 18.258], ["N", 6.588, 1.9, 18.311], ["N", 5.051, 4.55, 18.277], ["N", 2.008, 4.528, 18.259], ["N", -1.029, 4.527, 18.28], ["N", -2.542, 7.196, 18.28], ["N", 3.542, 7.184, 18.311], ["N", 0.491, 7.181, 18.313], ["Ta", 3.538, 3.664, 19.537], ["Ta", 0.493, 3.662, 19.543], ["Ta", 6.593, 3.666, 19.56], ["Ta", 5.071, 6.305, 19.56], ["Ta", 2.016, 6.299, 19.561], ["Ta", -1.036, 6.306, 19.563], ["Ta", 2.019, 1.027, 19.541], ["Ta", 8.124, 1.024, 19.559], ["Ta", 5.062, 1.026, 19.562], ["Ta", 2.02, 2.779, 21.897], ["Ta", -1.032, 2.785, 21.9], ["Ta", 5.065, 2.779, 21.9], ["Ta", 3.543, 5.418, 21.9], ["Ta", 0.491, 5.423, 21.918], ["Ta", -2.554, 5.42, 21.923], ["Ta", 0.498, 0.133, 21.899], ["Ta", 6.587, 0.135, 21.902], ["Ta", 3.541, 0.131, 21.919], ["N", 3.526, 1.888, 23.181], ["N", 0.494, 1.903, 23.148], ["N", 6.594, 1.9, 23.15], ["N", 5.084, 4.535, 23.183], ["N", 2.013, 4.557, 23.181], ["N", -1.024, 4.556, 23.201], ["N", -2.548, 7.173, 23.202], ["N", 3.548, 7.184, 23.149], ["N", 0.474, 7.18, 23.203], ["Ta", 3.54, 3.661, 24.432], ["Ta", 0.52, 3.637, 24.472], ["Ta", 6.619, 3.63, 24.479], ["Ta", 5.036, 6.292, 24.468], ["Ta", 2.036, 6.339, 24.474], ["Ta", -1.034, 6.301, 24.564], ["Ta", 1.978, 1.018, 24.48], ["Ta", 8.123, 1.022, 24.431], ["Ta", 5.074, 1.056, 24.465], ["Cu", 0.932, 7.763, 26.676], ["Cu", 4.726, 2.788, 26.639], ["Cu", 3.718, 5.122, 26.64], ["Cu", 3.364, 7.486, 26.617], ["Cu", 6.95, 1.915, 26.619], ["Cu", 6.131, 4.853, 26.706], ["Cu", -3.266, 7.28, 26.676], ["Cu", 0.325, 1.6, 26.619], ["Cu", -0.753, 3.892, 26.681], ["Cu", -1.026, 6.314, 27.045], ["Cu", 3.282, 0.838, 26.705], ["Cu", 2.197, 3.086, 26.646], ["Cu", 1.23, 5.313, 26.706], ["Cu", 1.846, 7.03, 28.782], ["Cu", 5.634, 1.574, 28.722], ["Cu", 4.921, 4.082, 28.778], ["Cu", 4.307, 6.515, 28.721], ["Cu", 8.12, 1.018, 28.717], ["Cu", -1.841, 3.446, 28.783], ["Cu", -2.473, 5.931, 28.901], ["Cu", 1.474, 0.507, 28.783], ["Cu", 0.689, 2.896, 28.725], ["Cu", 0.012, 5.241, 28.902], ["Cu", -0.633, 7.742, 28.905], ["Cu", 3.22, 2.26, 28.782], ["Cu", 2.493, 4.643, 28.78], ["Cu", 2.859, 6.094, 30.841], ["Cu", 6.714, 0.61, 30.814], ["Cu", 5.991, 3.035, 30.84], ["Cu", 5.284, 5.483, 30.866], ["Cu", 0.023, 0.007, 30.814], ["Cu", -0.685, 2.439, 30.814], ["Cu", -1.398, 4.865, 30.881], ["Cu", -2.097, 7.338, 30.881], ["Cu", 1.776, 1.853, 30.841], ["Cu", 1.093, 4.259, 30.868], ["Cu", 0.394, 6.706, 30.882], ["Cu", 4.25, 1.241, 30.869], ["Cu", 3.542, 3.661, 30.854], ["Cu", 0.053, 1.319, 14.784], ["Cu", 5.41, 6.298, 14.821], ["Cu", 6.416, 3.962, 14.82], ["Cu", 6.773, 1.598, 14.844], ["Cu", 3.185, 7.168, 14.841], ["Cu", 4.004, 4.233, 14.754], ["Cu", 4.252, 1.806, 14.784], ["Cu", 0.658, 7.486, 14.841], ["Cu", 1.735, 5.192, 14.779], ["Cu", 2.011, 2.77, 14.416], ["Cu", 2.28, 0.321, 14.755], ["Cu", -1.212, 5.997, 14.815], ["Cu", -0.246, 3.768, 14.754], ["Cu", -0.861, 2.054, 12.678], ["Cu", 4.502, 7.51, 12.739], ["Cu", 5.216, 5.002, 12.683], ["Cu", 5.83, 2.569, 12.739], ["Cu", 6.593, 0.141, 12.743], ["Cu", 2.826, 5.638, 12.678], ["Cu", 3.458, 3.153, 12.56], ["Cu", 4.086, 0.652, 12.678], ["Cu", 0.296, 6.189, 12.735], ["Cu", 0.973, 3.843, 12.559], ["Cu", 1.618, 1.342, 12.555], ["Cu", -2.235, 6.824, 12.678], ["Cu", -1.508, 4.441, 12.68], ["Cu", 7.278, 2.99, 10.62], ["Cu", 7.998, 0.548, 10.647], ["Cu", 4.145, 6.049, 10.62], ["Cu", 4.853, 3.601, 10.594], ["Cu", 5.538, 1.151, 10.647], ["Cu", 1.67, 6.645, 10.646], ["Cu", 2.384, 4.219, 10.58], ["Cu", 3.082, 1.746, 10.579], ["Cu", -0.791, 7.231, 10.62], ["Cu", -0.108, 4.825, 10.593], ["Cu", 0.591, 2.378, 10.579], ["Cu", -3.265, 7.842, 10.592], ["Cu", -2.557, 5.423, 10.606]]}, "run_times": ["r²SCAN relaxation of a bulk crystal, in our DFT code (1 atoms): 4 s on 8 vCPUs (AMD EPYC).", "r²SCAN relaxation of a bulk crystal, in our DFT code (3 atoms): 16 s on 16 vCPUs (Intel Xeon).", "r²SCAN relaxation of the bulk crystals on their common plane lattice, in our DFT code (3 atoms): 39 s on 16 vCPUs (AMD EPYC).", "search for the stack's forms with the learned potentials PET-MAD-XS and PET-MAD, 2 runs (184 atoms): 867 to 933 s each on 16 vCPUs (AMD EPYC, Intel Xeon).", "r²SCAN relaxation of the stack, in our DFT code, 5 runs (182 to 184 atoms): 47 to 61 s each on one H200.", "r²SCAN relaxation of the stack, in our DFT code (184 atoms): 81 s on one H100.", "r²SCAN single point of a strained bulk crystal, in our DFT code (1 atoms): 19 s on 16 vCPUs (AMD EPYC).", "r²SCAN single point, in our DFT code, 3 runs (65 to 184 atoms): 38 to 154 s each on one H200.", "r²SCAN relaxation of one of the parted halves, in our DFT code, 2 runs (65 to 119 atoms): 12 to 22 s each on one H200.", "PBEsol relaxation of a bulk crystal, in our DFT code (1 atoms): 6 s on 8 vCPUs (AMD EPYC).", "PBEsol single point, in our DFT code, 3 runs (65 to 184 atoms): 22 to 89 s each on one H200.", "RPBE relaxation of a bulk crystal, in our DFT code (1 atoms): 6 s on 8 vCPUs (AMD EPYC).", "RPBE single point, in our DFT code, 3 runs (65 to 184 atoms): 27 to 78 s each on one H200.", "r²SCAN transmission in our DFT code (314 atoms): 165 s on one H200.", "PBEsol transmission in our DFT code (314 atoms): 158 s on one H200.", "LAK transmission in our DFT code (314 atoms): 222 s on one H200."]}